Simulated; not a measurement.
{"formula": "C18H10N4O4Zn", "space_group": "P-1", "property": "electric field gradients and quadrupole couplings", "method": {"name": "r²SCAN+rVV10", "program": "dft", "known_error": "In our tests on 74 crystals, 83 quadrupole couplings of various elements lay typically 10% from the measured ones, and within 25% four times in five, though small ones can be far off."}, "notes": ["The gradients are for atoms at rest. Vzz is the tensor's principal value of largest size. A coupling is the size of eQVzz/h, for the isotope's tabulated quadrupole moment Q (Stone, IAEA, INDC(NDS)-0833, 2021). A site's number counts its element's sites in the structure's order.", "Our tests had no ²H, and no ¹⁴N in a molecule. Where water or a CH₃, NH₃ or NH₄ group turns, a measured coupling is an average, and can be far smaller.", "The remaining notes are on the crystal's structure and ground state.", "The gap in r²SCAN+rVV10 is typically 20 to 30% too narrow, by our tests."], "caution": "Some of these results are doubtful; see the notes after them.", "structure": {"cell": {"a": 6.723, "b": 8.158, "c": 14.003, "alpha": 103.33, "beta": 97.67, "gamma": 95.42}, "sites": [["Zn", "2i", 0.1216, 0.5028, 0.403], ["C", "2i", 0.0048, 0.5962, 0.8065], ["C", "2i", 0.024, 0.0834, 0.518], ["C", "2i", 0.0232, 0.2022, 0.4525], ["C", "2i", 0.0392, 0.7175, 0.9868], ["C", "2i", 0.0765, 0.8294, 0.1533], ["C", "2i", 0.099, 0.0929, 0.8607], ["C", "2i", 0.1125, 0.6175, 0.9023], ["C", "2i", 0.1382, 0.2053, 0.0273], ["C", "2i", 0.1786, 0.327, 0.2078], ["C", "2i", 0.2371, 0.4351, 0.736], ["C", "2i", 0.2486, 0.2268, 0.1265], ["C", "2i", 0.2879, 0.5391, 0.9124], ["C", "2i", 0.3504, 0.4461, 0.829], ["C", "2i", 0.3901, 0.7866, 0.4066], ["C", "2i", 0.4222, 0.1492, 0.1462], ["C", "2i", 0.4391, 0.2813, 0.3193], ["C", "2i", 0.4835, 0.8236, 0.7569], ["C", "2i", 0.506, 0.9566, 0.4541], ["O", "2i", 0.0405, 0.8458, 0.6373], ["O", "2i", 0.0969, 0.3593, 0.4978], ["O", "2i", 0.3113, 0.7065, 0.4649], ["O", "2i", 0.3713, 0.733, 0.3151], ["N", "2i", 0.0687, 0.5067, 0.7251], ["N", "2i", 0.1453, 0.7352, 0.0778], ["N", "2i", 0.2062, 0.1094, 0.9495], ["N", "2i", 0.2746, 0.3539, 0.3017], ["H", "2i", 0.0651, 0.1353, 0.5976], ["H", "2i", 0.1483, 0.0153, 0.7966], ["H", "2i", 0.162, 0.8437, 0.2269], ["H", "2i", 0.2849, 0.3684, 0.6684], ["H", "2i", 0.3702, 0.5558, 0.9866], ["H", "2i", 0.3485, 0.8784, 0.7371], ["H", "2i", 0.4035, -0.0118, 0.5919], ["H", "2i", 0.4795, 0.0691, 0.0856], ["H", "2i", 0.4854, 0.3832, 0.8323], ["H", "2i", 0.5119, 0.3054, 0.3962]], "relaxed_in": "r²SCAN+rVV10", "starting_structure": "a measured one from the Crystallography Open Database"}, "values": {"sites": {"Zn": {"Vzz_1e21_V_per_m2": 3.46, "asymmetry": 0.22, "isotope": "67Zn", "quadrupole_coupling_size_MHz": 10.2, "highest_NQR_line_MHz": 3.04}, "C1": {"Vzz_1e21_V_per_m2": 2.3, "asymmetry": 0.95}, "C2": {"Vzz_1e21_V_per_m2": 3.16, "asymmetry": 0.52}, "C3": {"Vzz_1e21_V_per_m2": 3.64, "asymmetry": 0.57}, "C4": {"Vzz_1e21_V_per_m2": 2.39, "asymmetry": 0.48}, "C5": {"Vzz_1e21_V_per_m2": 3.64, "asymmetry": 0.61}, "C6": {"Vzz_1e21_V_per_m2": 3.42, "asymmetry": 0.55}, "C7": {"Vzz_1e21_V_per_m2": 2.65, "asymmetry": 0.21}, "C8": {"Vzz_1e21_V_per_m2": 2.38, "asymmetry": 0.52}, "C9": {"Vzz_1e21_V_per_m2": 2.2, "asymmetry": 0.79}, "C10": {"Vzz_1e21_V_per_m2": 3.52, "asymmetry": 0.78}, "C11": {"Vzz_1e21_V_per_m2": 2.54, "asymmetry": 0.26}, "C12": {"Vzz_1e21_V_per_m2": 3.85, "asymmetry": 0.14}, "C13": {"Vzz_1e21_V_per_m2": 3.32, "asymmetry": 0.17}, "C14": {"Vzz_1e21_V_per_m2": 3.58, "asymmetry": 0.49}, "C15": {"Vzz_1e21_V_per_m2": 3.93, "asymmetry": 0.2}, "C16": {"Vzz_1e21_V_per_m2": 3.64, "asymmetry": 0.75}, "C17": {"Vzz_1e21_V_per_m2": 3.29, "asymmetry": 0.11}, "C18": {"Vzz_1e21_V_per_m2": 3.38, "asymmetry": 0.45}, "O1": {"Vzz_1e21_V_per_m2": -13.6, "asymmetry": 0.24, "isotope": "17O", "quadrupole_coupling_size_MHz": 8.44, "highest_NQR_line_MHz": 2.51}, "O2": {"Vzz_1e21_V_per_m2": 10.7, "asymmetry": 0.76, "isotope": "17O", "quadrupole_coupling_size_MHz": 6.6, "highest_NQR_line_MHz": 1.82}, "O3": {"Vzz_1e21_V_per_m2": 10.9, "asymmetry": 0.75, "isotope": "17O", "quadrupole_coupling_size_MHz": 6.77, "highest_NQR_line_MHz": 1.87}, "O4": {"Vzz_1e21_V_per_m2": -14.5, "asymmetry": 0.16, "isotope": "17O", "quadrupole_coupling_size_MHz": 8.96, "highest_NQR_line_MHz": 2.67}, "N1": {"Vzz_1e21_V_per_m2": -6.39, "asymmetry": 0.06, "Vzz_axis": "at 57° to its shortest bond (to C)", "isotope": "14N", "quadrupole_coupling_size_MHz": 3.16, "highest_NQR_line_MHz": 2.41}, "N2": {"Vzz_1e21_V_per_m2": -10.3, "asymmetry": 0.44, "Vzz_axis": "at 56° to its shortest bond (to C)", "isotope": "14N", "quadrupole_coupling_size_MHz": 5.11, "highest_NQR_line_MHz": 4.39}, "N3": {"Vzz_1e21_V_per_m2": -10.3, "asymmetry": 0.41, "Vzz_axis": "at 56° to its shortest bond (to C)", "isotope": "14N", "quadrupole_coupling_size_MHz": 5.09, "highest_NQR_line_MHz": 4.34}, "N4": {"Vzz_1e21_V_per_m2": -7.2, "asymmetry": 0.13, "Vzz_axis": "at 57° to its shortest bond (to C)", "isotope": "14N", "quadrupole_coupling_size_MHz": 3.56, "highest_NQR_line_MHz": 2.78}, "H1": {"Vzz_1e21_V_per_m2": 2.87, "asymmetry": 0.03, "isotope": "2H", "quadrupole_coupling_size_MHz": 0.198, "highest_NQR_line_MHz": 0.15}, "H2": {"Vzz_1e21_V_per_m2": 2.78, "asymmetry": 0.06, "isotope": "2H", "quadrupole_coupling_size_MHz": 0.192, "highest_NQR_line_MHz": 0.147}, "H3": {"Vzz_1e21_V_per_m2": 2.65, "asymmetry": 0.05, "isotope": "2H", "quadrupole_coupling_size_MHz": 0.183, "highest_NQR_line_MHz": 0.14}, "H4": {"Vzz_1e21_V_per_m2": 2.78, "asymmetry": 0.03, "isotope": "2H", "quadrupole_coupling_size_MHz": 0.192, "highest_NQR_line_MHz": 0.146}, "H5": {"Vzz_1e21_V_per_m2": 2.87, "asymmetry": 0.03, "isotope": "2H", "quadrupole_coupling_size_MHz": 0.198, "highest_NQR_line_MHz": 0.15}, "H6": {"Vzz_1e21_V_per_m2": 2.84, "asymmetry": 0.06, "isotope": "2H", "quadrupole_coupling_size_MHz": 0.196, "highest_NQR_line_MHz": 0.15}, "H7": {"Vzz_1e21_V_per_m2": 2.84, "asymmetry": 0.03, "isotope": "2H", "quadrupole_coupling_size_MHz": 0.197, "highest_NQR_line_MHz": 0.149}, "H8": {"Vzz_1e21_V_per_m2": 2.78, "asymmetry": 0.02, "isotope": "2H", "quadrupole_coupling_size_MHz": 0.192, "highest_NQR_line_MHz": 0.145}, "H9": {"Vzz_1e21_V_per_m2": 2.75, "asymmetry": 0.04, "isotope": "2H", "quadrupole_coupling_size_MHz": 0.19, "highest_NQR_line_MHz": 0.145}, "H10": {"Vzz_1e21_V_per_m2": 2.58, "asymmetry": 0.07, "isotope": "2H", "quadrupole_coupling_size_MHz": 0.178, "highest_NQR_line_MHz": 0.137}}}, "ground_state": {"method": "r²SCAN+rVV10", "program": "dft", "energy_above_hull_meV_per_atom": 223, "magnetic_order": "none"}, "notes_on_the_results": {"notes": ["By Löwdin's projections, N2's p orbital along the axis of Vzz holds 1.62 electrons, and the two across it 1.12 each on average; N3's p orbital along the axis of Vzz holds 1.62 electrons, and the two across it 1.12 each on average; N4's p orbital along the axis of Vzz holds 1.59 electrons, and the two across it 1.19 each on average. These counts move charge from anions to cations, so they compare only between sites with like neighbours, and to about 0.03 electron. In our tests such counts followed large changes of a gradient, but not always those of about 10%.", "Where the asymmetry is near 1, Vzz's sign and axis say little.", "The remaining notes are on the crystal's structure and ground state.", "Its volume ends 8% smaller than in the measured structure from which it began. The calculation leaves out thermal and zero-point expansion."]}, "run_times": {"this_property": ["r²SCAN+rVV10 single point with electric field gradients (74 atoms, 64 k-points): 45 s on 16 vCPUs (AMD EPYC).", "r²SCAN+rVV10 single point (74 atoms, 64 k-points): 1.8 min on 16 vCPUs (AMD EPYC).", "Together these used 41 vCPU-minutes."]}}